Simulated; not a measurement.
{"formula": "YFeNiSi2", "space_group": "I-4m2", "property": "electron–phonon coupling and superconductivity", "method": {"name": "An attempt at harmonic phonons and their coupling to the electrons by linear response in r²SCAN, without spin–orbit coupling, and then at the isotropic Eliashberg equations, with an assumed μ* of 0.13, the conventional value (arXiv:cond-mat/9604124), which we take at the phonons' root mean square energy", "program": "dft", "known_error": "In our tests on 39 superconductors it gave 0.3 to 5.5 times the measured transition temperature, and typically 1.3 times, on 20 its λ was typically 1.5 times the value inferred from experiment, and a few metals that hardly superconduct, or don't, got transitions of up to 12 K."}, "notes": ["The remaining notes are on the crystal's structure and ground state.", "r²SCAN puts the magnetic metals Cr, Fe and Co too low in energy beside many of their compounds, so one that has been made can seem unstable, most of all where that element is among its competing phases.", "r²SCAN can give a metal moments that are too large, or that the real one lacks, and can choose the wrong order."], "caution": "Some of these results are doubtful; see the notes after them.", "values": {"electron_phonon_coupling_lambda": null, "superconducting_temperature_K": null}, "structure": {"cell": {"a": 3.969, "c": 9.572}, "sites": [["Y", "2a", 0, 0, 0], ["Fe", "2c", 0, 0.5, 0.25], ["Ni", "2d", 0, 0.5, 0.75], ["Si", "4e", 0, 0, 0.3705]], "relaxed_in": "r²SCAN", "starting_structure": "a calculated one from the Alexandria database"}, "ground_state": {"method": "r²SCAN", "program": "dft", "energy_above_hull_meV_per_atom": 10, "magnetic_order": "antiferromagnetic"}, "notes_on_the_results": {"notes": ["No value is given. The ground state has moments, which a run in PBEsol didn't keep, and this calculation is of the crystal without them.", "The run's numbers follow all the same. They may be far off.", "The DFT code relaxed the crystal again in r²SCAN, where its volume is 2.9% smaller and its cell's proportions change by 5%. Linear response gave its harmonic phonons and their coupling to the electrons, on a mesh that stands for a supercell 12 Å wide. The electrons' smearing of 0.4 eV, with which the phonons were calculated, can hide a weak charge-density wave. For the sums over the Fermi surface, the phonons and their coupling were interpolated onto a much denser mesh.", "Coupling: λ = 0.18, with 0.39 states per eV per atom at r²SCAN's Fermi level. The density of states is averaged over much less than 0.1 eV, and a mean over that range differs from it. The phonons that couple have a logarithmic mean of 26.0 meV and a root mean square of 31.4 meV, so λ⟨ω²⟩ = 180 meV². That product goes inversely as the mass of the atoms that move, so it weighs light atoms most, and compares the strength of scattering only between crystals of like masses. The highest phonon is 50.2 meV.", "Phonons under 24.3 meV give half of λ. By wavevector, the 45% of the zone that couples most strongly gives half. The three lowest of the 15 branches give 29%. By the atoms that move, Y gives 0.05, Fe gives 0.04, Ni gives 0.04 and Si gives 0.06.", "Transition: the isotropic Eliashberg equations give none down to 0.1 K with an assumed repulsion of μ* = 0.13, or even 0.10.", "The coupling makes the electrons 1 + λ = 1.18 times as heavy, and with that their heat capacity over the temperature is γ = 5.47 mJ/(mol K²) per formula unit. The bands alone give a plasma energy of E = 3.9 eV and a Fermi speed of v = 0.47 × 10⁶ m/s, in the mean over directions. With no isotropic transition, no gap, penetration depth or coherence length is given.", "With an eighth of the points on the mesh for the Fermi surface, λ comes out 1% lower. The full mesh's density of states is within 3% of the converged one. The phonons' own mesh wasn't refined. The phonons were calculated directly at none of the wavevectors that would double the primitive cell, so an instability there could be missed."]}, "run_times": {"this_property": ["r²SCAN single point, 2 runs (5 atoms): 3 s (128 k-points) and 7 s (1,200 k-points) on 4 vCPUs (AMD EPYC).", "r²SCAN relaxation (5 atoms, 512 k-points, 6 steps): 11 s on 4 vCPUs (AMD EPYC).", "r²SCAN DFPT electron–phonon coupling with its ground state, Boltzmann resistivity and Eliashberg equations (5 atoms, 9×9×9 k-mesh, 3×3×3 q-mesh, 22×22×22 fine k- and q-mesh): 17 min on 60 vCPUs (Intel Xeon).", "Together these used 17 vCPU-hours."]}}